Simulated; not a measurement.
{"material": "amorphous SiO₂/largely crystalline HfO₂ with an oxide layer of 75% Ba and 25% Dy", "family": "dipole layers between amorphous silica and largely crystalline hafnia", "design": {"dopant": "Ba", "codopant": "Dy", "share": 25}, "added_cations_1e14_per_cm2": {"Ba": 5.44, "Dy": 1.81}, "method": "Learned potentials made this structure. NEP89 quenched the two films, and PET-MAD relaxed them, and then, with every mass set to 25 u, melted the middle of the stack at 5000 K, held it at 3200 K for 4.5 ps, cooled it to 1400 K in 9 ps and then to 100 K, and relaxed it. r²SCAN in our DFT code at 500 eV (PAW, Γ point, dipole correction) then relaxed it for up to 12 steps, towards 0.12 eV/Å. Atoms tagged 0 stayed where the potentials put them, and those tagged 2 moved as one body. The undoped stacks' and crystalline oxides' values were calculated beforehand in our DFT code, with the same PAW files. A threshold shift is the vacuum step of a blank, which is the same stack with a layer of HfO₂, less this stack's. The learned potential is poor for open 4f shells, so it melted Y in place of Dy, and only the DFT relaxation tells the two apart. There Dy is trivalent, with its 4f electrons held in the core, so their levels are left out of the gap.", "check_against_measurements": "This method missed its check: for six elements, differences between mean shifts were 0.32 V off, where 0.25 was allowed and predicting no change gives 0.44. That supports a large change's direction, and not its size. The other quantities are unchecked. No measured shift was compared for Ba. Measured with Dy alone, in other stacks: about −0.25 V from a 1 nm cap, of which an unknown share reached the interface (Van Elshocht et al., Journal of Vacuum Science and Technology B 27, 209, 2009).", "limits": "There is no silicon channel, gate metal or fixed charge, and the layer was put at the interface by hand. The potentials have no explicit long-range electrostatics. PET-MAD's energies favour large dipoles more than r²SCAN's do, so it probably exaggerates differences between layers. The slab's free faces can set its gap. The melt's height is fixed by an assumed volume for each oxide, which the added thickness mostly repeats.", "note": "This is one small glass. Its step scatters from glass to glass by 0.6 to 1.2 V, depending on the layer, so only the mean of many is a prediction. A state's shares are as our DFT code divides it among the atoms, and another division would give other shares.", "caution": "Some of these results are doubtful; see the notes after them.", "zero_of_the_shifts": "The blank only adds HfO₂ to HfO₂, which should shift nothing, yet its vacuum step lies 0.26 ± 0.05 V from that of the stack with no layer, for an unknown cause. So the zero of these shifts is unsure by about that much, and those from the blank were mostly more negative than the measured ones.", "threshold_shift_of_all_cells_V": {"mean": -1.202, "standard_error": 0.08, "cells": 128, "mean_from_the_stack_with_no_layer": -0.937}, "r2SCAN": {"vacuum_step_hafnia_less_silica_eV": -0.396, "slab_gap_eV": 4.162, "highest_filled_state_shares": {"O": 0.96, "Si": 0.01, "Hf": 0.01, "Ba": 0.01, "Dy": 0.01}, "lowest_empty_state_shares": {"O": 0.67, "Si": 0.16, "Hf": 0.02, "Ba": 0.13, "Dy": 0.02}, "threshold_shift_V": -0.775, "largest_force_left_eV_per_angstrom": 0.082, "dopants": {"Ba": {"effective_coordination_number": 5.42, "oxygen_bond_angstrom": 2.717, "share_of_its_oxygens_on_Si": 0.59, "share_of_its_oxygens_on_Hf": 0.52}, "Dy": {"effective_coordination_number": 4.65, "oxygen_bond_angstrom": 2.22, "share_of_its_oxygens_on_Si": 0.44, "share_of_its_oxygens_on_Hf": 0.67}}, "Si_O_Si_bridges": 42, "oxygens_on_one_Si": 12, "O_O_bonds": 0}, "structure_from_the_learned_potentials": {"cell_angstrom": [10.5, 10.5, 29.0], "elements": "O O O O O Si Si O O O O O O O Si O O Si O O O Si Si Si Si O O Si O O O Si O Si O O O O O O O Si O O O Si O Si O O Si Si O O Si O Si O O Si Si O O O Si O Si O O Si O Si Hf Hf Hf Hf Hf O O O O Hf O O Hf O Hf Hf Hf O O O O Hf O Hf O O O O O O O O O O O O O O O Hf Hf O Hf O Hf O O O Hf O Hf O O O O Hf O Hf O Hf Hf Hf O O O O O O O O O Hf O O O Ba O O Dy O O Ba Ba Ba Ba Ba O O Dy", "tags": "11101111001111100001111010001011000001101101100001000001001011000110000121212121212221212211122211122221221121121221221211112211111121221221221111111111111111111", "positions_angstrom": [[10.36, 4.352, 12.18], [2.302, 7.503, 10.277], [2.362, 4.483, 9.68], [6.349, 4.383, 5.498], [6.822, 8.911, 9.069], [3.639, 3.883, 10.51], [2.774, 4.578, 15.931], [4.88, 4.959, 10.534], [3.03, 7.819, 5.85], [0.044, 4.913, 8.228], [10.427, 0.435, 9.541], [1.075, 2.293, 13.371], [7.961, 0.474, 10.232], [9.235, 2.922, 14.181], [2.574, 8.509, 11.658], [4.617, 9.996, 6.019], [5.6, 1.878, 5.504], [1.66, 4.864, 8.285], [2.139, 3.711, 7.252], [5.019, 7.234, 15.414], [7.438, 8.748, 11.686], [7.612, 3.184, 14.5], [2.477, 8.776, 9.206], [7.954, 4.515, 5.762], [6.443, 5.014, 9.865], [3.749, 8.804, 8.199], [10.024, 2.492, 7.184], [2.183, 3.877, 5.632], [6.602, 3.391, 9.431], [4.959, 3.397, 7.578], [1.433, 8.293, 12.748], [10.168, 2.933, 12.8], [3.728, 3.622, 5.202], [8.817, 10.15, 5.898], [9.662, 0.844, 5.167], [1.021, 2.878, 5.036], [1.15, 9.013, 8.197], [1.367, 1.037, 18.665], [6.37, 6.239, 8.761], [2.187, 6.271, 7.69], [3.071, 3.615, 11.976], [2.563, 3.011, 13.417], [5.723, 0.973, 7.977], [9.31, 8.642, 9.723], [2.661, 9.787, 10.514], [6.803, 7.678, 8.049], [1.872, 5.429, 5.223], [10.202, 9.527, 8.681], [5.679, 7.827, 6.88], [4.262, 2.448, 9.893], [5.149, 3.364, 5.95], [10.038, 2.383, 5.556], [9.385, 9.998, 7.4], [8.171, 4.303, 7.378], [5.798, 0.552, 6.395], [6.754, 2.01, 13.855], [9.48, 3.697, 8.126], [8.848, 3.365, 5.016], [9.602, 1.765, 11.793], [4.233, 8.568, 6.685], [7.852, 9.318, 10.279], [9.241, 2.881, 9.504], [7.244, 10.468, 6.015], [8.555, 5.945, 5.246], [9.135, 7.288, 5.965], [2.295, 4.334, 14.374], [5.456, 2.441, 8.747], [8.223, 7.359, 7.324], [0.26, 7.228, 6.143], [1.817, 6.752, 6.178], [8.934, 8.699, 5.164], [9.332, 1.423, 10.246], [0.968, 1.345, 23.548], [5.219, 4.888, 19.826], [3.562, 3.096, 22.463], [10.211, 8.195, 19.772], [8.81, 6.595, 22.44], [3.913, 1.36, 18.286], [2.446, 4.844, 22.167], [7.704, 7.144, 15.523], [7.691, 4.846, 22.155], [2.6, 2.925, 18.715], [4.933, 3.1, 23.936], [7.375, 10.09, 23.973], [6.227, 1.344, 23.559], [9.36, 10.135, 20.197], [3.563, 6.597, 22.46], [7.624, 3.151, 18.326], [8.808, 10.095, 22.439], [2.119, 3.093, 23.984], [3.923, 8.249, 18.194], [1.996, 3.389, 16.806], [6.311, 4.687, 18.083], [6.228, 4.845, 23.556], [10.177, 3.095, 23.915], [0.972, 4.843, 23.55], [0.962, 3.322, 19.794], [9.15, 1.459, 18.192], [6.584, 1.341, 18.214], [4.972, 1.352, 21.977], [4.973, 8.346, 21.976], [7.376, 6.596, 23.971], [2.118, 6.596, 23.976], [3.883, 10.096, 20.221], [7.692, 8.345, 22.152], [10.219, 1.349, 21.958], [6.326, 3.118, 20.012], [6.188, 6.618, 19.957], [10.22, 8.349, 21.96], [7.478, 3.186, 16.173], [3.813, 2.971, 20.358], [6.229, 8.343, 23.555], [6.592, 8.714, 15.925], [7.376, 3.096, 23.973], [0.971, 8.346, 23.547], [3.653, 6.676, 20.328], [3.561, 10.098, 22.459], [4.932, 10.098, 23.931], [6.39, 8.748, 17.907], [2.117, 10.096, 23.98], [2.782, 10.029, 18.31], [9.098, 6.581, 20.37], [5.308, 1.298, 19.869], [6.514, 10.067, 20.05], [10.178, 6.596, 23.914], [4.932, 6.597, 23.936], [3.512, 4.818, 18.591], [5.326, 8.361, 19.78], [0.736, 6.28, 18.985], [2.668, 6.7, 18.556], [4.351, 4.297, 15.925], [10.045, 4.855, 19.807], [8.809, 3.096, 22.44], [10.282, 1.514, 19.835], [2.444, 1.348, 22.165], [10.22, 4.844, 21.962], [8.944, 3.073, 20.273], [2.447, 8.349, 22.166], [4.97, 4.85, 21.977], [1.536, 8.64, 19.09], [10.176, 10.101, 23.913], [7.691, 1.345, 22.161], [9.16, 4.539, 18.074], [7.887, 10.15, 18.357], [2.487, 9.884, 16.346], [3.579, 1.876, 13.858], [2.293, 6.079, 16.478], [5.394, 0.554, 12.372], [7.106, 4.68, 14.132], [7.94, 10.165, 16.311], [3.459, 8.558, 14.791], [5.268, 9.771, 14.777], [3.981, 8.464, 12.476], [9.923, 6.459, 16.466], [5.097, 1.664, 15.905], [6.078, 6.683, 12.664], [0.098, 1.238, 15.966], [10.015, 6.579, 11.52], [9.233, 8.528, 18.136], [7.513, 5.462, 10.941], [6.192, 5.418, 16.024]]}, "structure_after_r2SCAN": {"cell_angstrom": [10.5, 10.5, 29.0], "elements": "O O O O O Si Si O O O O O O O Si O O Si O O O Si Si Si Si O O Si O O O Si O Si O O O O O O O Si O O O Si O Si O O Si Si O O Si O Si O O Si Si O O O Si O Si O O Si O Si Hf Hf Hf Hf Hf O O O O Hf O O Hf O Hf Hf Hf O O O O Hf O Hf O O O O O O O O O O O O O O O Hf Hf O Hf O Hf O O O Hf O Hf O O O O Hf O Hf O Hf Hf Hf O O O O O O O O O Hf O O O Ba O O Dy O O Ba Ba Ba Ba Ba O O Dy", "tags": "11101111001111100001111010001011000001101101100001000001001011000110000121212121212221212211122211122221221121121221221211112211111121221221221111111111111111111", "positions_angstrom": [[10.438, 4.308, 12.181], [2.26, 7.445, 10.216], [2.383, 4.48, 9.66], [6.349, 4.383, 5.498], [6.829, 8.918, 9.054], [3.666, 3.855, 10.456], [2.914, 4.463, 15.761], [4.914, 4.922, 10.48], [3.03, 7.819, 5.85], [0.044, 4.913, 8.228], [10.45, 0.439, 9.508], [1.156, 2.194, 13.285], [7.984, 0.468, 10.19], [9.323, 2.797, 14.116], [2.531, 8.401, 11.63], [4.617, 9.996, 6.019], [5.6, 1.878, 5.504], [1.66, 4.864, 8.285], [2.139, 3.711, 7.252], [5.172, 7.042, 15.249], [7.419, 8.75, 11.654], [7.684, 3.01, 14.322], [2.468, 8.75, 9.197], [7.954, 4.515, 5.762], [6.469, 4.988, 9.81], [3.749, 8.804, 8.199], [10.024, 2.492, 7.184], [2.183, 3.877, 5.632], [6.634, 3.366, 9.387], [4.959, 3.397, 7.578], [1.35, 8.194, 12.67], [10.252, 2.867, 12.754], [3.728, 3.622, 5.202], [8.817, 10.15, 5.898], [9.662, 0.844, 5.167], [1.021, 2.878, 5.036], [1.15, 9.013, 8.197], [1.481, 0.867, 18.448], [6.363, 6.234, 8.731], [2.187, 6.271, 7.69], [3.105, 3.548, 11.894], [2.636, 2.915, 13.319], [5.723, 0.973, 7.977], [9.314, 8.64, 9.717], [2.665, 9.718, 10.529], [6.803, 7.678, 8.049], [1.872, 5.429, 5.223], [10.202, 9.527, 8.681], [5.679, 7.827, 6.88], [4.266, 2.42, 9.844], [5.149, 3.364, 5.95], [10.038, 2.383, 5.556], [9.385, 9.998, 7.4], [8.171, 4.303, 7.378], [5.798, 0.552, 6.395], [6.866, 1.824, 13.648], [9.48, 3.697, 8.126], [8.848, 3.365, 5.016], [9.67, 1.719, 11.746], [4.233, 8.568, 6.685], [7.865, 9.319, 10.262], [9.249, 2.88, 9.496], [7.244, 10.468, 6.015], [8.555, 5.945, 5.246], [9.135, 7.288, 5.965], [2.39, 4.271, 14.219], [5.47, 2.432, 8.732], [8.223, 7.359, 7.324], [0.26, 7.228, 6.143], [1.817, 6.752, 6.178], [8.934, 8.699, 5.164], [9.352, 1.413, 10.216], [1.09, 1.177, 23.291], [5.326, 4.728, 19.584], [3.685, 2.927, 22.206], [10.325, 8.021, 19.516], [8.933, 6.427, 22.183], [4.019, 1.19, 18.045], [2.568, 4.676, 21.91], [7.847, 6.991, 15.196], [7.814, 4.678, 21.898], [2.708, 2.761, 18.487], [5.056, 2.931, 23.679], [7.498, 9.921, 23.716], [6.35, 1.175, 23.302], [9.461, 9.963, 19.932], [3.686, 6.429, 22.203], [7.738, 2.978, 18.118], [8.931, 9.927, 22.182], [2.242, 2.924, 23.727], [4.041, 8.108, 17.918], [2.108, 3.278, 16.6], [6.445, 4.535, 17.882], [6.35, 4.677, 23.299], [10.3, 2.926, 23.658], [1.094, 4.674, 23.293], [1.063, 3.154, 19.539], [9.271, 1.29, 17.935], [6.705, 1.166, 17.988], [5.095, 1.183, 21.72], [5.096, 8.177, 21.719], [7.499, 6.427, 23.714], [2.241, 6.427, 23.72], [3.997, 9.925, 19.978], [7.814, 8.176, 21.895], [10.342, 1.18, 21.701], [6.436, 2.945, 19.781], [6.306, 6.456, 19.729], [10.343, 8.181, 21.703], [7.496, 3.027, 15.978], [3.927, 2.805, 20.107], [6.352, 8.174, 23.298], [6.738, 8.541, 15.69], [7.498, 2.928, 23.716], [1.094, 8.178, 23.29], [3.781, 6.522, 20.072], [3.683, 9.93, 22.202], [5.054, 9.93, 23.674], [6.547, 8.534, 17.667], [2.24, 9.928, 23.723], [2.885, 9.868, 18.11], [9.218, 6.414, 20.107], [5.423, 1.129, 19.626], [6.628, 9.889, 19.8], [10.301, 6.428, 23.657], [5.054, 6.428, 23.679], [3.615, 4.661, 18.359], [5.448, 8.186, 19.531], [0.84, 6.116, 18.706], [2.778, 6.568, 18.33], [4.482, 4.151, 15.721], [10.162, 4.691, 19.546], [8.932, 2.928, 22.183], [10.386, 1.355, 19.581], [2.567, 1.179, 21.908], [10.343, 4.675, 21.705], [9.048, 2.912, 20.011], [2.57, 8.181, 21.909], [5.093, 4.682, 21.72], [1.677, 8.459, 18.902], [10.298, 9.933, 23.656], [7.814, 1.176, 21.904], [9.271, 4.375, 17.817], [8.012, 9.974, 18.118], [2.497, 9.711, 16.153], [3.656, 1.78, 13.732], [2.458, 5.988, 16.262], [5.38, 0.388, 12.254], [7.176, 4.495, 13.922], [8.051, 10.007, 16.071], [3.552, 8.336, 14.74], [5.323, 9.586, 14.63], [3.933, 8.283, 12.433], [10.052, 6.25, 16.205], [5.223, 1.493, 15.728], [6.144, 6.611, 12.611], [0.236, 0.921, 15.732], [10.033, 6.502, 11.405], [9.396, 8.372, 17.855], [7.577, 5.431, 10.844], [6.339, 5.24, 15.834]]}, "notes_on_the_results": {"known_limit": "Where our DFT code holds a lanthanide's 4f shell in the core, it uses pslibrary's PAW files with an added f projector. That projector was set by agreement with VASP, so a repeat in VASP isn't wholly independent. "}, "run_times": ["melt and quench of 2 cells with the learned potential PET-MAD, 64 runs (161 atoms): 2,192 to 5,043 s each on 4 vCPUs (AMD EPYC, Intel Xeon).", "r²SCAN relaxation in our DFT code, 128 runs (161 atoms): 113 to 1,314 s each on 16 vCPUs (AMD EPYC, Intel Xeon).", "HSE06 single point in our DFT code, 4 runs (161 atoms): 537 to 1,134 s each on 16 vCPUs (AMD EPYC, Intel Xeon)."]}